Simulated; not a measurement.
{"formula": "ZrRu", "space_group": "Pm-3m", "property": "relaxed structure and formation energy", "method": {"name": "r²SCAN", "program": "dft", "known_error": "On alloys and other crystals with few anions or none in our tests, it missed measured formation enthalpies by 0.05 eV per atom and volumes by 1.5% on average."}, "notes": ["A learned potential took the relaxation's first steps, and DFT finished it. No distortion of lower symmetry was looked for, except any that an order of spins or orbitals brings, so the crystal may be unstable against one.", "The hull is built from a list of measured and predicted phases of these elements, in the same method. Most of those were relaxed by a learned potential and then loosely by DFT, which in a few left the potential's cell as it was.", "In our tests the cohesive energies of 22 transition metals missed by 0.4 eV per atom on average, and a compound carries its elements' errors in proportion.", "The states at the Fermi level are averaged over about 0.1 eV.", "The formation energy is relative to ω-Zr (lower in r²SCAN than its usual form) and hcp Ru.", "Our list of phases has no other structure of this formula, so none was compared."], "values": {"formation_energy_eV_per_atom": -0.72, "energy_above_hull_meV_per_atom": 0, "cohesive_energy_eV_per_atom": 6.71, "band_gap_eV": 0.0, "states_at_fermi_level_per_eV_per_atom": 0.23, "unenhanced_sommerfeld_coefficient_mJ_per_K2_per_mol_of_atoms": 0.55, "density_g_per_cm3": 9.22, "volume_Å3_per_atom": 17.31, "magnetic_order": "none", "dimensions_of_bonding": 3, "is_polar": false, "nearest_neighbours_Å": {"Zr–Ru": 2.82}, "neighbours": {"Zr": "8 Ru at 2.82 Å and 6 Zr at 3.26 Å", "Ru": "8 Zr at 2.82 Å and 6 Ru at 3.26 Å"}, "lowest_mixture_of_other_formulas": [{"formula": "Zr3Ru2", "space_group": "P4/mmm", "share_of_atoms": 0.625, "formation_energy_eV_per_atom": -0.564, "structure_is_from": "Alexandria"}, {"formula": "ZrRu2", "space_group": "P6_3/mmc", "share_of_atoms": 0.375, "formation_energy_eV_per_atom": -0.4, "structure_is_from": "the Materials Project"}], "energy_above_that_mixture_meV_per_atom": -218}, "measured": ["Measured at an unlisted temperature: a = 3.250 Å (Zeitschrift für Metallkunde 54, 455, 1963; COD 1539013). The relaxed volume is 0.8% larger.", "The measured enthalpy of formation is −0.712 eV per atom, by calorimetry, taken here to be of the form with space group Pm-3m (quoted by Mahata, arXiv:2601.01326, 2026).", "The measured melting point is 2403 ± 70 K, by optical pyrometry (Wengert, thesis, 1969).", "A measured enthalpy of formation is usually for about 298 K, and from the elements in their standard states. It includes zero-point motion and the heat that the compound and its elements take up from 0 K, which a calculated formation energy leaves out.", "Measured: formation enthalpy -137 kJ/mol (calorimetry).", "Measured: formation enthalpy -150 kJ/mol, or -0.79 eV/atom (calorimetry).", "Measured: volume 17.16 Å³/atom (diffraction).", "Measured: volume 17.21 Å³/atom (diffraction)."], "structure": {"cell": {"a": 3.259}, "sites": [["Zr", "1a", 0, 0, 0], ["Ru", "1b", 0.5, 0.5, 0.5]], "relaxed_in": "r²SCAN", "before_relaxation": {"source": "a measured one from the Crystallography Open Database", "space_group": "Pm-3m", "cell": {"a": 3.25}, "sites": [["Zr", "1a", 0, 0, 0], ["Ru", "1b", 0.5, 0.5, 0.5]]}}, "notes_on_the_results": {"notes": ["The relaxed crystal is itself among the listed phases, one from the Materials Project, and the Materials Project or the COD lists a sample in its space group.", "No lower state came from starting with parallel spins.", "Its electrons could fill whole bands, but these overlap the next by at least 1.76 eV."]}, "run_times": {"relaxation_and_ground_state": ["r²SCAN single point, 4 runs (2 atoms): from 1 s (1,458 k-points, light settings) to 5 s (1,458 k-points, spin-polarised, light settings) on 4 vCPUs (Intel Xeon), summing to 14 s.", "r²SCAN relaxation, 3 runs (2 atoms): from 16 s to 39 s (both of those: 2,916 k-points, spin-polarised, 5 steps) on 4 vCPUs, summing to 77 s.", "r²SCAN single point with band energies (2 atoms, 1,372 k-points, bands at 204 k-points): 2 s on 4 vCPUs (AMD EPYC).", "Together these used 6.2 vCPU-minutes."]}}